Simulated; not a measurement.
{"formula": "Sc4In5Al2", "space_group": "P2/m", "property": "Bader charges", "method": {"name": "r²SCAN, with Bader's analysis of the density", "program": "our DFT code", "known_error": "In our tests on over 100 crystals, our DFT code's and VASP's mean charges of an element differed by 0.01 e in the median, and by about 0.3 e at most, in perchlorates, where our DFT code's match a calculation with all the electrons."}, "notes": ["Sites are numbered by element in the order of the structure's list, and are given only where an element's atoms differ by 0.05 e or more.", "A Bader charge is not an oxidation state: in a salt it's usually smaller, and in an alloy it also counts how the atoms share the space.", "Our own script averages the atoms' charges, and gives any maximum of the density on a bond between two like atoms of a non-metal or metalloid to those atoms.", "Electrons between the atoms, as in an electride, count as an atom's unless the density has a maximum there."], "caution": "The crystal's structure or ground state is in some doubt; see the notes after the results.", "structure": {"cell": {"a": 7.572, "b": 3.233, "c": 9.711, "beta": 94.71}, "sites": [["Sc", "2m", 0.2373, 0, 0.5578], ["Sc", "2m", 0.3301, 0, 0.1205], ["In", "1b", 0, 0.5, 0], ["In", "2n", 0.0624, 0.5, 0.3095], ["In", "2n", 0.3208, 0.5, 0.8372], ["Al", "2n", 0.4372, 0.5, 0.3706]], "relaxed_in": "r²SCAN", "starting_structure": "a calculated one from the Alexandria database"}, "values": {"mean_charges_e": {"Sc": 1.33, "In": -0.79, "Al": -0.7}, "charges_of_unlike_sites_e": {"In1": -0.61, "In2": -0.79, "In3": -0.87}, "mean_basin_volumes_Å3": {"Sc": 13.1, "In": 28.1, "Al": 21.9}}, "ground_state": {"method": "r²SCAN", "program": "our DFT code", "energy_above_hull_meV_per_atom": 21, "magnetic_order": "antiferromagnetic"}, "notes_on_the_results": {"notes": ["The remaining notes are on the crystal's structure and ground state.", "DFT often gives a metal weak moments that the real one lacks, so this one's may not be real."]}, "run_times": {"this_property": ["Our DFT code, r²SCAN single point with Bader charges (22 atoms, 180 k-points, spin-polarised): 95 s on 16 vCPUs (AMD EPYC)."]}}